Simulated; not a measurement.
{"formula": "PoO2", "space_group": "Fm-3m", "property": "self-trapping of a carrier as a small polaron", "of": {"carrier": "electron"}, "method": {"name": "r²SCAN supercell at one k-point, searched from several distortions in PBEsol, with the carrier's self-interaction avoided by taking its energy from an orbital of the distorted, neutral cell and its forces from a run with a twentieth of it", "program": "VASP 6.6.1, with our DFT code for the permittivities", "known_error": "In 34 cases in oxides and halides, of which only three were free holes, it agreed with measurement on whether a carrier traps itself."}, "notes": ["A starting distortion around a single atom was calculated for Po, and for no other element.", "The values leave out spin–orbit coupling.", "The remaining notes are on the crystal's structure and ground state.", "A real form can lie above another if it is made at high pressure or temperature. DFT can also misrank two forms, as r²SCAN puts rutile above anatase, and hcp Co above bcc.", "Nearly all the compounds of Po from which the hull is built are copies of like elements' compounds, so a missing competing phase is likelier than usual.", "Without spin–orbit coupling, the gap in r²SCAN of a compound of Pb, Bi or Po can be far wider than the real one, as it is in PbTe and Bi₂Te₃.", "With spin–orbit coupling a gap in r²SCAN is usually too narrow, so it needn't be nearer the real one than the gap without."], "caution": "The crystal's structure or ground state is in some doubt; see the notes after the results.", "structure": {"cell": {"a": 5.453}, "sites": [["Po", "4a", 0, 0, 0], ["O", "8c", 0.25, 0.25, 0.25]], "relaxed_in": "r²SCAN", "starting_structure": "a measured one from the Crystallography Open Database"}, "values": {"trapping_energy_eV": 0.0}, "ground_state": {"method": "r²SCAN", "program": "our DFT code", "energy_above_hull_meV_per_atom": 73, "magnetic_order": "none"}, "notes_on_the_results": {"notes": ["The supercell has 60 atoms, and its images lie 10.2 Å apart. In that cell, at one mean-value k-point, away from Γ, VASP relaxed two starting distortions with PBEsol, in which none bound the electron, and then the likeliest of them with r²SCAN. In r²SCAN, at that k-point, the undistorted cell's lowest empty orbital is 80% on Po and 20% on O, counting only what lies within spheres about the atoms, which would miss much of it if it is s-like.", "No self-trapped electron was found. From the likeliest starting structure it spread too far to count as localised in both functionals, even when the forces that it exerts on the atoms were artificially increased. So the trapping energy is given as 0. A large polaron, wider than the cell, isn't ruled out.", "The remaining notes are on the crystal's structure and ground state.", "Its volume ends 9% smaller than in the measured structure from which it began, which is beyond the usual error.", "The crystal lies 73 meV per atom above another structure of this formula, one built by analogy with a form of TeO₂, in space group Pbca."]}, "run_times": {"this_property": ["Our DFT code, r²SCAN single point (3 atoms, 6×6×6 k-mesh): 2 s on 4 vCPUs (AMD EPYC).", "Our DFT code, r²SCAN DFPT Γ-point phonons, permittivity and Born charges with their ground state (3 atoms, 6×6×6 k-mesh, 6×6×6 k-mesh for the field's response in a reduced basis, 10×10×10 k-mesh for the sum of the electric susceptibility): 22 s on 4 vCPUs (Intel Xeon 6975P-C).", "Our DFT code, r²SCAN DFPT Γ-point phonons with their ground state (3 atoms, 1,024 k-points): 1.9 min on 4 vCPUs (AMD EPYC 7R43).", "pydefect, finite-size charge corrections: 3 s on 4 vCPUs (AMD EPYC)."]}}